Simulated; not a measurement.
{"formula": "Li2CdGeS4", "space_group": "Pmn2_1", "property": "an insulator's quasiparticle gap, as photoemission measures it", "method": {"name": "G₀W₀, starting from the crystal as relaxed in r²SCAN", "program": "dft", "settings": {"start": "PBE"}, "as_run": ["G₀W₀ from PBE, by the DFT code, on the structure that r²SCAN relaxed in the DFT code, with the screening's full dependence on frequency and without spin–orbit coupling or phonons."], "by_quantity": ["band gap, least direct gap: G₀W₀ from PBE"], "in_general": "One step of many-body perturbation theory corrects a starting functional's band edges for screened exchange and correlation. Excitons, phonons and spin–orbit coupling, which usually lower absorption edges, are left out. Started from r²SCAN it averaged 0.1 eV above 24 simple solids' measured gaps, and started from HSE06 0.3, scattering by 0.2. From r²SCAN, shallow filled d levels left gaps too narrow, by 1.4 eV in CuCl and 0.5 in ZnO, probably partly because our basis is incomplete. The DFT code calculates the quasiparticle levels. Our own scripts extrapolate them in plane waves and k-points, interpolate the corrections onto the crystal's denser bands, and for heavy atoms may estimate spin–orbit coupling from its effect in r²SCAN.", "caveats": ["One step of GW depends on its start. From PBE it usually leaves gaps too narrow, most with shallow filled d levels, or where it more than doubles PBE's gap."]}, "notes": ["G₀W₀ from PBE, by the DFT code, on the structure that r²SCAN relaxed in the DFT code, with the screening's full dependence on frequency and without spin–orbit coupling or phonons."], "values": {"band_gap_by_G₀W₀_from_PBE_in_eV": 3.8, "least_direct_gap_by_G₀W₀_from_PBE_in_eV": 3.8, "excess_of_the_least_direct_gap_over_the_band_gap_by_G₀W₀_from_PBE_in_eV": 0}, "structure": {"cell": {"a": 7.775, "b": 6.856, "c": 6.403}, "sites": [["Li", "4b", 0.2462, 0.1703, 0], ["Cd", "2a", 0, 0.3513, 0.4987], ["Ge", "2a", 0, 0.6738, 1.001], ["S", "2a", 0, 0.365, 0.8981], ["S", "2a", 0, 0.6926, 0.3473], ["S", "4b", 0.2289, 0.8319, 0.8797]], "relaxed_in": "r²SCAN", "starting_structure": "a measured one from the Crystallography Open Database"}, "notes_on_the_results": {"notes": ["Band gap by G₀W₀: 3.80 eV, direct, at Γ.", "In PBE, G₀W₀'s two edge states lie 2.37 eV apart. With bare exact exchange in place of PBE's exchange and correlation they would lie 9.5 eV apart, so screening takes back 5.7 eV. The quasiparticles' weights Z are 0.76 at the top and 0.79 at the bottom.", "Convergence: 16 k-points, with the screening and the empty bands cut off at 100 eV, give an unconverged 3.71 eV. Extrapolating the mesh, from 8 and 16 points, changes that by +0.02 eV. Extrapolating the basis, by runs with harder PAW files and cutoffs of up to 260 eV on a coarser mesh, and by a remainder that is fitted to higher cutoffs in small cells, changes it by +0.07 eV. The numerical error is about ±0.06 eV, mostly from the basis.", "Spin–orbit coupling changes r²SCAN's gap by under 0.02 eV."], "on_the_method": {"caveats": ["The numerical error is about ±0.06 eV, mostly from the basis."], "uncertainty_of_the_calculation": {"band gap": "0.06 eV"}}}, "run_times": {"this_calculation": ["G₀W₀@PBE quasiparticle energies with their ground state, 4 runs (16 atoms): from 50 s (2 k-points, 839 bands, 100 eV screening cutoff) to 5.8 min (2 k-points, 1,707 bands, 165 eV screening cutoff) on 4 vCPUs (AMD EPYC), summing to 12 min.", "G₀W₀@PBE quasiparticle energies with their ground state, 2 runs (16 atoms): 4.6 min (16 k-points, 839 bands, 100 eV screening cutoff) and 5.4 min (2 k-points, 3,313 bands, 260 eV screening cutoff) on 16 vCPUs (AMD EPYC).", "r²SCAN single point with band energies (16 atoms, 36 k-points, bands at 2 k-points): 18 s on 4 vCPUs (Intel Xeon).", "r²SCAN+SOC single point with band energies (16 atoms, 36 k-points, with a search for the band edges over many further k-points): 13 s on 16 vCPUs (AMD EPYC).", "Together these used 3.6 vCPU-hours."]}}